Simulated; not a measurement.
{"formula": "Ni2P2O7", "space_group": "P2_1/c", "property": "relaxed structure and formation energy", "method": {"name": "r²SCAN+U (U = 2.4 eV on Ni)", "program": "dft", "known_error": "On oxides and halides with a U in our tests, it missed measured formation enthalpies by 0.03 eV per atom and volumes by 1% on average. Its competing phases and elements may have used any of our builds. Put on one zero, their energies agreed within 0.13 meV per atom in nine of ten, but about one magnetic run in fifty ended in another state."}, "notes": ["A learned potential took the relaxation's first steps, and DFT finished it. No distortion of lower symmetry was looked for, except any that an order of spins or orbitals brings, so the crystal may be unstable against one.", "The hull is built from a list of measured and predicted phases of these elements, in the same method. Most of those were relaxed by a learned potential and then loosely by DFT, which in a few left the potential's cell as it was.", "The energies of the metals with a U, and of O₂, F₂ and Cl₂, each have a shift that is fitted to measured formation enthalpies.", "A label such as Ni1 counts that element's sites, in the structure's order.", "The formation energy is relative to Ni's fitted energy, black P (measured enthalpies usually start from red P or else from white P, which lies higher) and O₂'s fitted energy.", "In our tests on oxides of divalent Mn or Ni, the gap in r²SCAN with a U was mostly too narrow, by up to 1.8 eV.", "r²SCAN+U can choose the wrong magnetic order, or give one to a crystal that really has none."], "caution": "Some of these results are doubtful; see the notes after them.", "values": {"formation_energy_eV_per_atom": -2.098, "energy_above_hull_meV_per_atom": 0, "band_gap_eV": 3.73, "gap_is_direct": false, "least_direct_gap_eV": 3.79, "density_g_per_cm3": 4.09, "volume_Å3_per_atom": 10.76, "magnetic_order": "ferrimagnetic", "kind_of_order_is_decided_in_this_method": false, "net_moment_μB_per_formula_unit": 1.0, "dimensions_of_bonding": 3, "is_polar": false, "nearest_neighbours_Å": {"P–O": 1.5, "Ni–O": 1.97}, "neighbours": {"Ni1": "5 O at 1.97 to 2.06 Å", "Ni2": "6 O at 2.03 to 2.17 Å [NiO₆ octahedron, angles 77 to 111°]", "P1 and P2": "4 O at 1.50 to 1.60 Å", "O1, O2, O3, O5 and O7": "1 P at 1.53 Å and 2 Ni at 2.01 to 2.17 Å", "O4": "2 P at 1.58 and 1.60 Å (140° apart)", "O6": "1 P at 1.50 Å and 1 Ni at 1.97 Å (P–O–Ni 157°)"}, "shortest_distances_of_other_pairs_Å": {"Ni–Ni": 3.1}, "lowest_mixture_of_other_formulas": [{"formula": "Ni3(PO4)2", "space_group": "P2_1/c", "share_of_atoms": 0.591, "formation_energy_eV_per_atom": -1.996, "structure_is_from": "the Materials Project"}, {"formula": "NiP2O6", "space_group": "C2/c", "share_of_atoms": 0.409, "formation_energy_eV_per_atom": -2.218, "structure_is_from": "our own calculations"}], "energy_above_that_mixture_meV_per_atom": -11}, "measured": ["Measured on Ni2P2O7 (β, C2/m): density 4.1698 g/cm³ (single crystal, 853 K, X-ray density, high-temperature Weissenberg X-ray)."], "structure": {"cell": {"a": 6.947, "b": 8.281, "c": 8.991, "beta": 113.72}, "sites": [["Ni", "4e", 0.1937, 0.0589, 0.322], ["Ni", "4e", 0.2696, 0.0744, 0.8911], ["P", "4e", 0.0297, 0.7251, 0.9659], ["P", "4e", 0.4395, 0.7294, 0.2563], ["O", "4e", 0.0243, 0.0883, 0.6581], ["O", "4e", 0.0523, 0.6116, 0.396], ["O", "4e", 0.1217, 0.2357, 0.4495], ["O", "4e", 0.2499, 0.6666, 0.0956], ["O", "4e", 0.3784, 0.2383, 0.2981], ["O", "4e", 0.3824, 0.6122, 0.8073], ["O", "4e", 0.4766, 0.5942, 0.3802]], "relaxed_in": "r²SCAN+U (U = 2.4 eV on Ni)", "before_relaxation": {"source": "a calculated one from the Materials Project", "space_group": "P2_1/c", "cell": {"a": 6.924, "b": 8.25, "c": 8.943, "beta": 113.73}, "sites": [["Ni", "4e", 0.1945, 0.0586, 0.3223], ["Ni", "4e", 0.2691, 0.0743, 0.891], ["P", "4e", 0.0294, 0.7252, 0.9659], ["P", "4e", 0.44, 0.7296, 0.2569], ["O", "4e", 0.0244, 0.0879, 0.6582], ["O", "4e", 0.0521, 0.6113, 0.3954], ["O", "4e", 0.1222, 0.2358, 0.4492], ["O", "4e", 0.2496, 0.6678, 0.0962], ["O", "4e", 0.3781, 0.2385, 0.298], ["O", "4e", 0.3834, 0.612, 0.8091], ["O", "4e", 0.477, 0.5936, 0.3807]]}}, "notes_on_the_results": {"notes": ["Through its 5 O, Ni1 shares edges with 2 Ni, and corners with 5 P. Through its 6 O, Ni2 shares edges with 3 Ni, and corners with 6 P. Through its 4 O, P1 shares corners with 6 Ni and 1 P (P–O–P 140°). Through its 4 O, P2 shares corners with 5 Ni and 1 P (P–O–P 140°).", "Another structure of this formula, a measured one (COD 1007247) in space group P2_1/c too, lies 2 meV per atom below the crystal, which counts as a tie, and its volume is about 3% smaller.", "The magnetic order is undecided, since the lowest states are too close to rank with confidence.", "Occupations of the d shells' natural orbitals, out of 1 for each spin, with U = 2.4 eV on Ni: Ni1, majority 1.00 × 3, 0.99 × 2 and minority 1.00 × 3, 0.14, 0.09; Ni2, majority 1.00 × 5 and minority 1.00 × 3, 0.12, 0.10.", "The band gap runs from the top of the valence bands at the zone-boundary point k = (0.5, 0, 0) in the majority spin to the bottom of the conduction bands at the zone-boundary point k = (0.5, 0, −0.5) in the other. The least direct gap within one spin lies at a point near k = (0.44, 0.01, −0.28). Here k is in the reciprocal axes of the conventional cell."]}, "run_times": {"relaxation_and_ground_state": ["The learned potential PET-OMat, first guess at the structure, which DFT may not use (44 atoms): 12 s on 4 vCPUs (AMD EPYC).", "r²SCAN+U single point, 60 runs: from 10 s (44 atoms, 24 k-points, light settings) to 1.9 min (44 atoms, 96 k-points, spin-polarised) on 16 vCPUs (AMD EPYC), summing to 25 min.", "r²SCAN+U relaxation (44 atoms, 24 k-points, spin-polarised, 6 steps): 34 s on 16 vCPUs (AMD EPYC).", "r²SCAN+U single point with band energies, 2 runs (44 atoms, 96 k-points, spin-polarised): 2.5 min (bands at 31 k-points) and 4.3 min (bands at 107 k-points) on 16 vCPUs (AMD EPYC).", "Together these used 8.7 vCPU-hours."]}}